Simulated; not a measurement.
{"formula": "SrAg2TiF8", "space_group": "P2/m", "property": "elastic stiffness", "method": {"name": "r²SCAN, from the stresses under strains of about 1% with the atoms relaxed, at 0 K", "program": "dft", "known_error": "In our tests of r²SCAN on semiconductors and insulators without moments, the bulk modulus was typically 6% from the measured one (167 crystals), and the shear modulus 4%, mostly too high (57)."}, "notes": ["The constants are the independent ones, in Voigt's notation, with x along a and y in the plane of a and b.", "The first three moduli are a polycrystal's, as Hill's means of Reuss's and Voigt's bounds, and they give the sound speeds and the Debye temperature. The hydrostatic bulk modulus is a single crystal's, in the limit of zero pressure. The minimum conductivity is Cahill's estimate of what vibrations alone would carry in the same solid fully disordered, at high temperature, and isn't the crystal's.", "An elastically stable crystal can still have unstable vibrations.", "The remaining notes are on the crystal's structure and ground state.", "r²SCAN puts Cu's and Ag's filled d levels too high, so such a compound's gap is typically 1 to 2 eV too narrow, and can close."], "values": {"bulk_modulus_GPa": 43.1, "shear_modulus_GPa": 16.9, "young_modulus_GPa": 44.7, "poisson_ratio": 0.33, "elastically_stable": true, "elastic_constants_GPa": {"C11": 59.0, "C12": 39.4, "C13": 23.3, "C22": 108, "C23": 39.5, "C33": 70.4, "C44": 13.5, "C55": 14.2, "C66": 18.3, "C15": -8.2, "C25": -3.9, "C35": -11.6, "C46": -3.9}, "density_g_per_cm3": 4.68, "hydrostatic_bulk_modulus_GPa": 37.0, "bulk_modulus_bounds_GPa": [37.0, 49.1], "shear_modulus_bounds_GPa": [15.5, 18.2], "universal_anisotropy_index": 1.2, "bulk_over_shear_modulus": 2.56, "young_moduli_along_x_y_z_GPa": [41.1, 70.8, 48.2], "linear_compressibilities_along_x_y_z_per_TPa": [14.6, 0.08, 12.4], "longitudinal_sound_speed_km_per_s": 3.74, "transverse_sound_speed_km_per_s": 1.9, "mean_sound_speed_km_per_s": 2.13, "debye_temperature_K": 258, "minimum_lattice_thermal_conductivity_W_per_m_K": 0.69}, "structure": {"cell": {"a": 4.372, "b": 7.307, "c": 5.617, "beta": 95.18}, "sites": [["Ag", "2i", 0, 0.2542, 0], ["Sr", "1g", 0.5, 0, 0.5], ["Ti", "1h", 0.5, 0.5, 0.5], ["F", "2m", 0.0106, 0, 0.2595], ["F", "2n", 0.141, 0.5, 0.2956], ["F", "4o", 0.3763, 0.3069, 0.6942]], "relaxed_in": "r²SCAN", "starting_structure": "a calculated one from the Alexandria database"}, "ground_state": {"method": "r²SCAN", "program": "dft", "energy_above_hull_meV_per_atom": 64, "magnetic_order": "none"}, "run_times": {"this_property": ["r²SCAN relaxation in a fixed cell for the elastic constants, 9 runs (12 atoms, 120 k-points): from 8 s (2 steps) to 20 s (5 steps) on 16 vCPUs (AMD EPYC), summing to 2.0 min."]}}